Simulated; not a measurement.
{"series": "Dopants on 0.781% of the Si sites of Si (3.9×10²⁰ cm⁻³)", "what_changes": "the dopant", "about": "These values are gathered from the members' own records, and the series may have further members that aren't given here. A pair of members is compared in the methods that have both. The methods disagree on it if two put it in opposite orders, each by more than any stated margin, and it's otherwise too close to tell if one is within that margin. Signs are counted likewise. A percentage is null where the mean size is within the margin. Agreement between methods doesn't show that they're right.", "quantities": [{"quantity": "free electrons for each dopant, with holes negative", "methods_and_checks": ["Plane-wave PAW calculations in VASP 6.6.1 (our patched build) of ordered supercells with the undoped lattice, on r²SCAN's structures (with rVV10 in a layered host), with no spin–orbit coupling. Our own script unfolds their bands onto the host's."], "agreement": {"margin": 0.15, "all methods": {"on_each_pair's_order": {"agree": 111, "disagree": 0, "too_close_to_tell": 41}}, "TASK against r²SCAN": {"on_each_pair's_order": {"agree": 102, "disagree": 0, "too_close_to_tell": 34}, "mean_difference": 0.0, "mean_absolute_difference_as_percent_of_the_mean_size": 0.0}, "LAK against r²SCAN": {"on_each_pair's_order": {"agree": 99, "disagree": 0, "too_close_to_tell": 37}, "mean_difference": 0.0, "mean_absolute_difference_as_percent_of_the_mean_size": 0.0}, "HSE06 against r²SCAN": {"on_each_pair's_order": {"agree": 46, "disagree": 0, "too_close_to_tell": 9}, "mean_difference": 0.0, "mean_absolute_difference_as_percent_of_the_mean_size": 0.0}}}, {"quantity": "the gap between the cell's own filled and empty bands, at the undoped lattice, in eV", "methods_and_checks": ["Plane-wave PAW calculations in VASP 6.6.1 (our patched build) of ordered supercells with the undoped lattice, on r²SCAN's structures (with rVV10 in a layered host), with no spin–orbit coupling. Our own script unfolds their bands onto the host's. It's over the k-points that were run, and counts the dopant's own bands. It's negative where they overlap, and isn't given where the carriers are clearly free or a band is partly filled."], "agreement": {"margin": 0.01, "all methods": {"on_each_pair's_order": {"agree": 31, "disagree": 3, "too_close_to_tell": 2}}, "TASK against r²SCAN": {"on_each_pair's_order": {"agree": 32, "disagree": 1, "too_close_to_tell": 3}, "mean_difference": 0.18, "mean_absolute_difference_as_percent_of_the_mean_size": 34.8}, "LAK against r²SCAN": {"on_each_pair's_order": {"agree": 33, "disagree": 1, "too_close_to_tell": 2}, "mean_difference": 0.259, "mean_absolute_difference_as_percent_of_the_mean_size": 50.0}, "HSE06 against r²SCAN": {"on_each_pair's_order": {"agree": 7, "disagree": 2, "too_close_to_tell": 1}, "mean_difference": 0.297, "mean_absolute_difference_as_percent_of_the_mean_size": 66.2}}}, {"quantity": "the change in the gap between the host's band edges, at the undoped lattice, in eV", "methods_and_checks": ["Plane-wave PAW calculations in VASP 6.6.1 (our patched build) of ordered supercells with the undoped lattice, on r²SCAN's structures (with rVV10 in a layered host), with no spin–orbit coupling. Our own script unfolds their bands onto the host's. None of these functionals has the carriers' dynamical screening, which narrows a real doped crystal's gap, and only the hybrid has part of their exchange. The gap's narrowing by carriers missed our check: for Si in β-Ga₂O₃ and Zn in GaAs, HSE06 gave only about 12% of that inferred from measurements, and the meta-GGAs about 5%. For 11 isovalent dopants in tetrahedral hosts and In₂O₃, HSE06's change of gap, with the lattice free, always had the measured sign, and a median error of 0.02 eV, or 18% (15 to 34% in the meta-GGAs). It missed our check on the differences between one host's dopants. The array's shape matters. For 147 dopants in two shapes of cell, scaled to one concentration, r²SCAN's change of gap differed by a median of 0.012 eV (28% of it), and for one in ten by over 0.04 eV, or more than its own size. The edges are the host's own, at Γ and at 0.83 of the way from Γ to X, and each is the mean of any states that the dopant splits, at one k-point of the cell. Its own states, a split-off one or another valley may lie further into the gap."], "agreement": {"margin": 0.01, "all methods": {"on_each_pair's_order": {"agree": 105, "disagree": 6, "too_close_to_tell": 24}}, "TASK against r²SCAN": {"on_each_pair's_order": {"agree": 101, "disagree": 0, "too_close_to_tell": 19}, "mean_difference": -0.00625, "mean_absolute_difference_as_percent_of_the_mean_size": 13.3}, "LAK against r²SCAN": {"on_each_pair's_order": {"agree": 97, "disagree": 0, "too_close_to_tell": 23}, "mean_difference": -0.00975, "mean_absolute_difference_as_percent_of_the_mean_size": 24.6}, "HSE06 against r²SCAN": {"on_each_pair's_order": {"agree": 41, "disagree": 4, "too_close_to_tell": 10}, "mean_difference": -0.0117, "mean_absolute_difference_as_percent_of_the_mean_size": 45.1}}}, {"quantity": "the change in the gap once the lattice is free, in eV", "methods_and_checks": ["Plane-wave PAW calculations in VASP 6.6.1 (our patched build) of ordered supercells with the undoped lattice, on r²SCAN's structures (with rVV10 in a layered host), with no spin–orbit coupling. Our own script unfolds their bands onto the host's. None of these functionals has the carriers' dynamical screening, which narrows a real doped crystal's gap, and only the hybrid has part of their exchange. The gap's narrowing by carriers missed our check: for Si in β-Ga₂O₃ and Zn in GaAs, HSE06 gave only about 12% of that inferred from measurements, and the meta-GGAs about 5%. For 11 isovalent dopants in tetrahedral hosts and In₂O₃, HSE06's change of gap, with the lattice free, always had the measured sign, and a median error of 0.02 eV, or 18% (15 to 34% in the meta-GGAs). It missed our check on the differences between one host's dopants. The array's shape matters. For 147 dopants in two shapes of cell, scaled to one concentration, r²SCAN's change of gap differed by a median of 0.012 eV (28% of it), and for one in ten by over 0.04 eV, or more than its own size. The edges are the host's own, at Γ and at 0.83 of the way from Γ to X, and each is the mean of any states that the dopant splits, at one k-point of the cell. Its own states, a split-off one or another valley may lie further into the gap. To that is added the undoped host's change of gap, in r²SCAN, under the strain that would free the doped cell."], "agreement": {"margin": 0.01, "all methods": {"on_each_pair's_order": {"agree": 103, "disagree": 7, "too_close_to_tell": 25}}, "TASK against r²SCAN": {"on_each_pair's_order": {"agree": 95, "disagree": 0, "too_close_to_tell": 25}, "mean_difference": -0.00631, "mean_absolute_difference_as_percent_of_the_mean_size": 14.3}, "LAK against r²SCAN": {"on_each_pair's_order": {"agree": 93, "disagree": 1, "too_close_to_tell": 26}, "mean_difference": -0.00981, "mean_absolute_difference_as_percent_of_the_mean_size": 25.8}, "HSE06 against r²SCAN": {"on_each_pair's_order": {"agree": 38, "disagree": 3, "too_close_to_tell": 14}, "mean_difference": -0.0116, "mean_absolute_difference_as_percent_of_the_mean_size": 48.6}}}, {"quantity": "the Fermi level's depth into the valence band, in eV", "methods_and_checks": ["Plane-wave PAW calculations in VASP 6.6.1 (our patched build) of ordered supercells with the undoped lattice, on r²SCAN's structures (with rVV10 in a layered host), with no spin–orbit coupling. Our own script unfolds their bands onto the host's. The rise of the absorption edge, or of the Fermi level over the valence edge, missed our check: for 10 donors in oxides and GaN, HSE06's was always above the measured one, by a median of 0.24 eV, or 82%, and the meta-GGAs' by 0.23 to 0.29 eV. It had the right order in 39 of the 41 pairs of one lab's samples that differ by over 0.05 eV. Between two shapes of cell, for 120 donors and acceptors in r²SCAN, the dopant's effect on the Fermi level differed by a median of 0.006 eV (2% of its depth), and for one in ten by over 0.04 eV (9%). Its effect on the mass differed by under 4% of the mass for nine in ten."], "agreement": {"margin": 0.03, "all methods": {"on_each_pair's_order": {"agree": 5, "disagree": 0, "too_close_to_tell": 10}}, "TASK against r²SCAN": {"on_each_pair's_order": {"agree": 5, "disagree": 0, "too_close_to_tell": 10}, "mean_difference": 0.0213, "mean_absolute_difference_as_percent_of_the_mean_size": 12.6}, "LAK against r²SCAN": {"on_each_pair's_order": {"agree": 4, "disagree": 0, "too_close_to_tell": 6}, "mean_difference": -0.0058, "mean_absolute_difference_as_percent_of_the_mean_size": 3.4}, "HSE06 against r²SCAN": {"on_each_pair's_order": {"agree": 3, "disagree": 0, "too_close_to_tell": 3}, "mean_difference": -0.00025, "mean_absolute_difference_as_percent_of_the_mean_size": 0.1}}}, {"quantity": "the holes' optical mass, in free electron masses", "methods_and_checks": ["Plane-wave PAW calculations in VASP 6.6.1 (our patched build) of ordered supercells with the undoped lattice, on r²SCAN's structures (with rVV10 in a layered host), with no spin–orbit coupling. Our own script unfolds their bands onto the host's. The masses missed our check against measured plasma energies: for 10 pairs of host and dopant, HSE06's median error was 32%, and the meta-GGAs' 19 to 34%. In HSE06, Mo in In₂O₃ got no mass, and counts as a miss. P in Ge was within 1%, Sn in In₂O₃ about 10% too light, C in GaAs 45% too heavy, and Nb in SrTiO₃ 65% too light. Two labs' masses for Al in ZnO themselves differ by a factor of 1.8. Between two shapes of cell, for 120 donors and acceptors in r²SCAN, the dopant's effect on the Fermi level differed by a median of 0.006 eV (2% of its depth), and for one in ten by over 0.04 eV (9%). Its effect on the mass differed by under 4% of the mass for nine in ten."], "agreement": {"margin": 0.03, "all methods": {"on_each_pair's_order": {"agree": 5, "disagree": 0, "too_close_to_tell": 10}}, "TASK against r²SCAN": {"on_each_pair's_order": {"agree": 6, "disagree": 0, "too_close_to_tell": 9}, "mean_difference": -0.0317, "mean_absolute_difference_as_percent_of_the_mean_size": 8.7}, "LAK against r²SCAN": {"on_each_pair's_order": {"agree": 4, "disagree": 0, "too_close_to_tell": 6}, "mean_difference": 0.0256, "mean_absolute_difference_as_percent_of_the_mean_size": 7.1}, "HSE06 against r²SCAN": {"on_each_pair's_order": {"agree": 2, "disagree": 0, "too_close_to_tell": 4}, "mean_difference": 0.00575, "mean_absolute_difference_as_percent_of_the_mean_size": 1.6}}}, {"quantity": "the holes' optical mass over that of the undoped host's rigid bands with as many, less one, in %", "methods_and_checks": ["Plane-wave PAW calculations in VASP 6.6.1 (our patched build) of ordered supercells with the undoped lattice, on r²SCAN's structures (with rVV10 in a layered host), with no spin–orbit coupling. Our own script unfolds their bands onto the host's. Between two shapes of cell, for 120 donors and acceptors in r²SCAN, the dopant's effect on the Fermi level differed by a median of 0.006 eV (2% of its depth), and for one in ten by over 0.04 eV (9%). Its effect on the mass differed by under 4% of the mass for nine in ten."], "agreement": {"margin": 8.0, "all methods": {"on_each_pair's_order": {"agree": 4, "disagree": 0, "too_close_to_tell": 11}}, "TASK against r²SCAN": {"on_each_pair's_order": {"agree": 4, "disagree": 0, "too_close_to_tell": 11}, "mean_difference": 0.167, "mean_absolute_difference_as_percent_of_the_mean_size": null}, "LAK against r²SCAN": {"on_each_pair's_order": {"agree": 2, "disagree": 0, "too_close_to_tell": 8}, "mean_difference": 2.8, "mean_absolute_difference_as_percent_of_the_mean_size": null}, "HSE06 against r²SCAN": {"on_each_pair's_order": {"agree": 1, "disagree": 0, "too_close_to_tell": 5}, "mean_difference": -0.25, "mean_absolute_difference_as_percent_of_the_mean_size": null}}}, {"quantity": "the lattice's mean linear strain over the dopants' density, in Å³", "methods_and_checks": ["r²SCAN in VASP 6.6.1 (our patched build): the stress of an ordered supercell, relaxed at the undoped lattice, over the host's stiffness. Against measured lattices, for 17 dopants in Si, Ge, diamond, GaAs, GaSb and two oxides, the median error in the strain over the dopants' density was 0.25 Å³, or 9%, with every sign right, which passed our check. In those oxides, Nb's in SrTiO₃ was 1% too large, and Sn's in In₂O₃ 37% too small. It has no layered host."]}, {"quantity": "the scattering potential for holes, in eV Å³", "methods_and_checks": ["Plane-wave PAW calculations in VASP 6.6.1 (our patched build) of ordered supercells with the undoped lattice, on r²SCAN's structures (with rVV10 in a layered host), with no spin–orbit coupling. Our own script unfolds their bands onto the host's. The array folds host states near the valence edge onto each other, and the dopant's self-consistent potential mixes them. The scattering potential is the root-mean-square matrix element between those that first become nearly level, about 0.23 eV from the edge and 0.50 Å⁻¹ apart, times the cell's volume. Where a second band is nearly level at the same wavevector, the mean includes the element with it too, which may be zero by symmetry. In the Born approximation the rate of scattering between them goes as its square. It isn't a mobility, and says nothing of scattering between other states. It's left out where the dopant mixes them strongly with further levels. It hasn't been checked against measurements."], "agreement": {"margin": 10.0, "all methods": {"on_each_pair's_order": {"agree": 2, "disagree": 0, "too_close_to_tell": 1}}, "TASK against r²SCAN": {"on_each_pair's_order": {"agree": 2, "disagree": 0, "too_close_to_tell": 1}, "mean_difference": -0.667, "mean_absolute_difference_as_percent_of_the_mean_size": 3.4}, "LAK against r²SCAN": {"on_each_pair's_order": {"agree": 2, "disagree": 0, "too_close_to_tell": 1}, "mean_difference": 1.33, "mean_absolute_difference_as_percent_of_the_mean_size": 3.4}, "HSE06 against r²SCAN": {"on_each_pair's_order": {"agree": 1, "disagree": 0}, "mean_difference": 2.0, "mean_absolute_difference_as_percent_of_the_mean_size": 5.9}}}, {"quantity": "the scattering potential for electrons, in eV Å³", "methods_and_checks": ["Plane-wave PAW calculations in VASP 6.6.1 (our patched build) of ordered supercells with the undoped lattice, on r²SCAN's structures (with rVV10 in a layered host), with no spin–orbit coupling. Our own script unfolds their bands onto the host's. The array folds host states near the conduction edge onto each other, and the dopant's self-consistent potential mixes them. The scattering potential is the root-mean-square matrix element between those that first become nearly level, about 0.04 eV from the edge and 0.58 Å⁻¹ apart, times the cell's volume. Where a second band is nearly level at the same wavevector, the mean includes the element with it too, which may be zero by symmetry. In the Born approximation the rate of scattering between them goes as its square. It isn't a mobility, and says nothing of scattering between other states. It's left out where the dopant mixes them strongly with further levels. It hasn't been checked against measurements."], "agreement": {"margin": 10.0, "all methods": {"on_each_pair's_order": {"agree": 29, "disagree": 0, "too_close_to_tell": 16}}, "r²SCAN against LAK": {"on_each_pair's_order": {"agree": 31, "disagree": 0, "too_close_to_tell": 14}, "mean_difference": -3.6, "mean_absolute_difference_as_percent_of_the_mean_size": 11.2}, "TASK against LAK": {"on_each_pair's_order": {"agree": 27, "disagree": 0, "too_close_to_tell": 9}, "mean_difference": 6.44, "mean_absolute_difference_as_percent_of_the_mean_size": 25.5}, "HSE06 against LAK": {"on_each_pair's_order": {"agree": 11, "disagree": 0, "too_close_to_tell": 4}, "mean_difference": -0.5, "mean_absolute_difference_as_percent_of_the_mean_size": 11.9}}}, {"quantity": "the Fermi level's depth into the conduction band, in eV", "methods_and_checks": ["Plane-wave PAW calculations in VASP 6.6.1 (our patched build) of ordered supercells with the undoped lattice, on r²SCAN's structures (with rVV10 in a layered host), with no spin–orbit coupling. Our own script unfolds their bands onto the host's. The rise of the absorption edge, or of the Fermi level over the valence edge, missed our check: for 10 donors in oxides and GaN, HSE06's was always above the measured one, by a median of 0.24 eV, or 82%, and the meta-GGAs' by 0.23 to 0.29 eV. It had the right order in 39 of the 41 pairs of one lab's samples that differ by over 0.05 eV. Between two shapes of cell, for 120 donors and acceptors in r²SCAN, the dopant's effect on the Fermi level differed by a median of 0.006 eV (2% of its depth), and for one in ten by over 0.04 eV (9%). Its effect on the mass differed by under 4% of the mass for nine in ten."], "agreement": {"margin": 0.03, "all methods": {"on_each_pair's_order": {"agree": 0, "disagree": 0, "too_close_to_tell": 3}}, "r²SCAN against HSE06": {"on_each_pair's_order": {"agree": 0, "disagree": 0, "too_close_to_tell": 3}, "mean_difference": -0.00333, "mean_absolute_difference_as_percent_of_the_mean_size": 2.1}, "TASK against HSE06": {"on_each_pair's_order": {"agree": 0, "disagree": 0, "too_close_to_tell": 3}, "mean_difference": 0.0, "mean_absolute_difference_as_percent_of_the_mean_size": 0.8}, "LAK against HSE06": {"on_each_pair's_order": {"agree": 0, "disagree": 0, "too_close_to_tell": 3}, "mean_difference": -0.00933, "mean_absolute_difference_as_percent_of_the_mean_size": 5.8}}}, {"quantity": "the electrons' optical mass, in free electron masses", "methods_and_checks": ["Plane-wave PAW calculations in VASP 6.6.1 (our patched build) of ordered supercells with the undoped lattice, on r²SCAN's structures (with rVV10 in a layered host), with no spin–orbit coupling. Our own script unfolds their bands onto the host's. The masses missed our check against measured plasma energies: for 10 pairs of host and dopant, HSE06's median error was 32%, and the meta-GGAs' 19 to 34%. In HSE06, Mo in In₂O₃ got no mass, and counts as a miss. P in Ge was within 1%, Sn in In₂O₃ about 10% too light, C in GaAs 45% too heavy, and Nb in SrTiO₃ 65% too light. Two labs' masses for Al in ZnO themselves differ by a factor of 1.8. Between two shapes of cell, for 120 donors and acceptors in r²SCAN, the dopant's effect on the Fermi level differed by a median of 0.006 eV (2% of its depth), and for one in ten by over 0.04 eV (9%). Its effect on the mass differed by under 4% of the mass for nine in ten."], "agreement": {"margin": 0.03, "all methods": {"on_each_pair's_order": {"agree": 0, "disagree": 0, "too_close_to_tell": 3}}, "r²SCAN against HSE06": {"on_each_pair's_order": {"agree": 0, "disagree": 0, "too_close_to_tell": 3}, "mean_difference": 0.006, "mean_absolute_difference_as_percent_of_the_mean_size": 1.8}, "TASK against HSE06": {"on_each_pair's_order": {"agree": 0, "disagree": 0, "too_close_to_tell": 3}, "mean_difference": -0.0123, "mean_absolute_difference_as_percent_of_the_mean_size": 3.7}, "LAK against HSE06": {"on_each_pair's_order": {"agree": 0, "disagree": 0, "too_close_to_tell": 3}, "mean_difference": 0.0117, "mean_absolute_difference_as_percent_of_the_mean_size": 3.5}}}, {"quantity": "the electrons' optical mass over that of the undoped host's rigid bands with as many, less one, in %", "methods_and_checks": ["Plane-wave PAW calculations in VASP 6.6.1 (our patched build) of ordered supercells with the undoped lattice, on r²SCAN's structures (with rVV10 in a layered host), with no spin–orbit coupling. Our own script unfolds their bands onto the host's. Between two shapes of cell, for 120 donors and acceptors in r²SCAN, the dopant's effect on the Fermi level differed by a median of 0.006 eV (2% of its depth), and for one in ten by over 0.04 eV (9%). Its effect on the mass differed by under 4% of the mass for nine in ten."], "agreement": {"margin": 8.0, "all methods": {"on_each_pair's_order": {"agree": 0, "disagree": 0, "too_close_to_tell": 3}}, "r²SCAN against HSE06": {"on_each_pair's_order": {"agree": 0, "disagree": 0, "too_close_to_tell": 3}, "mean_difference": 0.667, "mean_absolute_difference_as_percent_of_the_mean_size": null}, "TASK against HSE06": {"on_each_pair's_order": {"agree": 0, "disagree": 0, "too_close_to_tell": 3}, "mean_difference": 0.667, "mean_absolute_difference_as_percent_of_the_mean_size": null}, "LAK against HSE06": {"on_each_pair's_order": {"agree": 0, "disagree": 0, "too_close_to_tell": 3}, "mean_difference": 1.33, "mean_absolute_difference_as_percent_of_the_mean_size": null}}}]}